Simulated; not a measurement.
{"formula": "Y2AgAu3Al4", "space_group": "P-4m2", "property": "surface energy and work function", "of": {"face": "(0 0 1)", "termination": "half a plane of AgAu, with Al at 1.42 Å beneath it as cut"}, "method": {"name": "r²SCAN on a slab", "program": "dft", "known_error": "In our r²SCAN tests, work functions were 0.2 eV too low on average and up to 0.7 (37 faces of 16 crystals), and five elements' mean surface energies within 21% of measurement; compounds' are untested."}, "notes": ["The surface stress is rough: in our test on one face of a metal, it went from 0.8 to 1.9 N/m with the mesh and the thickness.", "The cut leaves half of one plane on each side, and a face that ends in a whole plane can have very different values.", "The slab is bare and stoichiometric. A learned potential (PET-OMat) chose its cut and starting positions, from which r²SCAN relaxed it. A reconstruction may have been missed, and no other thickness was tried.", "The values leave out spin–orbit coupling."], "values": {"surface_energy_J_per_m2": 1.4, "work_function_eV": 4.12, "tensile_surface_stress_averaged_over_directions_N_per_m": 1.7, "outer_atoms_move_out_from_slab_middle_A": {"Ag": -0.34, "Au": -0.55}}, "structure": {"cell": {"a": 4.289, "c": 10.596}, "sites": [["Y", "2g", 0, 0.5, 0.2508], ["Ag", "1a", 0, 0, 0], ["Au", "1b", 0.5, 0.5, 0], ["Au", "2g", 0, 0.5, 0.6336], ["Al", "1c", 0.5, 0.5, 0.5], ["Al", "1d", 0, 0, 0.5], ["Al", "2g", 0, 0.5, 0.8659]], "relaxed_in": "r²SCAN", "starting_structure": "a calculated one from the Alexandria database", "slab": {"atoms": 20, "thickness_A": 10.6, "surface_cell": {"a": 6.07, "b": 6.07, "gamma": 90.0}}}, "ground_state": {"method": "r²SCAN", "program": "dft", "energy_above_hull_meV_per_atom": 0, "magnetic_order": "none"}, "notes_on_the_results": {"notes": ["The cut breaks 10.9 Ag–Al (2.57 Å), 10.9 Ag–Au (3.03 Å), 10.9 Au–Al (2.57 Å), 10.9 Y–Ag (3.41 Å) and 10.9 Y–Au (3.41 Å) bonds per nm², for the two new faces together.", "Another cut of this face gives 1.46 J/m², as the mean of its two sides."]}, "run_times": {"this_property": ["The learned potential PET-OMat, first guess at the structure, which DFT may not use (10 atoms): 8 s on 4 vCPUs (AMD EPYC).", "The learned potential PET-OMat, screening and relaxations of candidate slabs, 3 runs (at most 112 atoms): from 28 s (1 face) to 6.7 min (12 faces) on 16 vCPUs (AMD EPYC), summing to 7.7 min.", "r²SCAN relaxation in a fixed cell, 4 runs (cell with vacuum): from 21 s (10 atoms, 81 k-points, 4 steps) to 97 s (40 atoms, 18 k-points, 5 steps) on 16 vCPUs, summing to 3.6 min.", "r²SCAN single point, 7 runs: from 12 s (10 atoms, 1,183 k-points) to 66 s (30 atoms, 78 k-points, cell with vacuum) on 16 vCPUs, summing to 4.1 min.", "r²SCAN single point (10 atoms, 169 k-points, cell with vacuum): 25 s on 4 vCPUs (AMD EPYC).", "Together these used 4.1 vCPU-hours.", "These runs were for 4 cuts of its faces together."]}}